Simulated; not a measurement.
{"formula": "La2MnZrS6", "space_group": "P2_1/c", "property": "altermagnetism and spin splitting", "method": {"name": "r²SCAN", "program": "dft", "known_error": "Its classing of a given order agreed with a second analysis for all 137 antiferromagnets in our tests, so it is as sure as the calculated order and structure."}, "notes": ["These values belong to the calculated collinear order, which may well not be the real one, and another order would have others.", "The remaining notes are on the crystal's structure and ground state.", "r²SCAN can choose the wrong magnetic order, or give one to a crystal that really has none."], "caution": "The crystal's structure or ground state is in some doubt; see the notes after the results.", "values": {"is_altermagnet": false, "largest_spin_moment_within_a_sphere_μB": 4.27, "best_other_order_less_best_altermagnet_meV_per_magnetic_atom": -5.2}, "structure": {"cell": {"a": 6.564, "b": 7.227, "c": 11.515, "beta": 123.81}, "sites": [["La", "4e", 0.2122, 0.0958, 0.7467], ["Mn", "2a", 0, 0, 0], ["Zr", "2d", 0.5, 0, 0.5], ["S", "4e", 0.1252, 0.1863, 0.4435], ["S", "4e", 0.2632, 0.6914, 0.4418], ["S", "4e", 0.3657, 0.0314, 0.2472]], "relaxed_in": "r²SCAN", "starting_structure": "a calculated one from the Alexandria database"}, "ground_state": {"method": "r²SCAN", "program": "dft", "energy_above_hull_meV_per_atom": 15, "magnetic_order": "antiferromagnetic"}, "notes_on_the_results": {"notes": ["In the calculated order, spins are parallel out to 6.56 Å, and opposed in half of the Mn–Mn pairs at 6.80 Å and in half at 6.87 Å. The real crystal's pattern can be another.", "It isn't an altermagnet, since a translation takes one spin's atoms to the other's, which makes the two spins' bands the same at every k-point. Of the orders that were searched, the best altermagnet lies 5.2 meV per Mn higher. That compares the best order of each sort on the structure and k-points of the search's rougher runs, and so leaves out what each gains by relaxing.", "The remaining notes are on the crystal's structure and ground state.", "Without a U, the gap in r²SCAN of a compound with moments on an open d shell can be several times too narrow."]}}